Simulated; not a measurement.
{"material": "amorphous Nb₂O₅", "defect": "Si in place of Nb", "method": "These results are calculated by density functional theory, in the hybrid HSE06 unless a key names another functional. The film is modelled by 6 periodic cells, with no surface, which were chosen from 8 for a low energy and a wide gap. First the learned potential PET-MAD-S 1.6 quenched them from the melt at about 60 K/ps, with springs to keep hot anions from pairing. r²SCAN then aged each by keeping whichever of over 100 local disturbances lowered it, and r²SCAN+rVV10 relaxed it to zero stress. Plain r²SCAN then relaxed its atoms once more. Each site is a random Nb atom of a cell. The film only relaxes about the defect, and isn't melted or annealed with it, so an impurity that was there during growth may be bonded otherwise. Our plane-wave PAW DFT code relaxed each charge at fixed volume and spin, first in r²SCAN (500 eV) from distorted starts and from the neighbouring charges' structures, and then in HSE06 (450 eV) from the best of those, at Γ. Spin–orbit coupling and zero-point motion are left out. Charged cells have Kumagai and Oba's correction, and vertical levels that of Gake et al., both in our own code, with the film's dielectric constants from perturbation theory in r²SCAN, at Γ in one to three of its cells.", "known_error": "In our tests, mostly on vacancies, H and main-group guests in oxides and nitrides, a site's thermodynamic level in HSE06 moved by 0.05 eV in VASP at the same structures (root mean square), by 0.2 in a cell four times as large, and by 0.2 with 60% more starts, which moved a mean of six sites by 0.1. Most hardly moved, and a few by 1 eV or more. Those starts moved HSE06's vertical levels by 0.4 eV, and formation energies in both HSE06 and r²SCAN by 0.2, apart from two sites in Si₃N₄. Where we compared them, HSE06's gaps of such cells lay from about 1.5 eV under measured ones (SiO₂ and AlN) to about 1 over (Nb₂O₅), so whether a level near an edge is in a real film's gap isn't settled.", "check_against_measurements": "In HSE06, eleven vertical levels in amorphous oxides were 0.9 eV from measured absorption, photoemission and detrapping energies (root mean square), which misses our bar of 0.6, though an absorption also has the attraction that these leave out. The error in a change was 1.2 eV, against 2.1 for predicting none. HSE06's thermodynamic levels in two silicate glasses failed against redox potentials in melts: under 80% of pairs were in order, and changes were worse than predicting none. A melt compensates each charge and these cells don't, and the errors follow the defect's charge, by about 1 eV for each unit.", "warnings": ["Some of these results are doubtful; see the notes after them."], "definitions": "A level is the Fermi level at which two relaxed charges are equal in energy, whatever barrier lies between them. A vertical level keeps the atoms of its first charge, and has no attraction between electron and hole. Each method's edges are its own highest filled and lowest empty levels of the same cell with nothing added. They can be tail states, and they and the film's own traps can lie on the miscoordinated atoms that a fast quench leaves. U is the level at which a charge gains an electron less that at which it loses one. It is given only at sites where every carrier is on or beside the defect, and the spin on the Si changes in both steps with no bond between anions made or broken, so its mean needn't be the difference of the mean levels. A carrier counts as spread if under about half of it lies in a sphere of 15 atoms' volume. So small a cell can't hold a shallow, hydrogen-like state. A state with no unpaired electron is spin-restricted. Each method has its own state of each charge, which is the lowest that it found, except that one with a spread carrier has to be 0.7 eV lower to count, and one with a carrier trapped elsewhere 0.5 eV. Charges that weren't tried can be lower, as the film itself can trap further carriers. A bond is any contact within 0.45 Å of the covalent radii's sum that no third atom bridges at over 80°. Formation energies have the Fermi level at the method's own valence edge, and exchange atoms with Si and bcc Nb. They leave out what the glass itself gained, where undoing the defect shows a gain. If the Si held all the change, its formal valence would be the charge plus 5. An atom's spin or share is that in its Voronoi cell.", "charges_tried": ["0", "−1", "−2", "−3"], "site": "3 of 6", "place_angstrom": [6.25, 6.37, 5.54], "bonds_of_the_Nb_that_was_there_in_r2scan": "O at 1.82, O at 1.90, O at 1.90, O at 2.07, O at 2.17, O at 2.19 Å", "the_host_cells_atoms_by_number_of_bonds_in_r2scan": {"Nb": {"5": 15, "6": 15}, "O": {"1": 1, "2": 58, "3": 16}}, "structure_before_relaxing_made_from_the_r2scan_host": {"lattice_angstrom": [[11.75, 0.633, -0.668], [0.645, 11.845, -0.125], [-0.666, -0.126, 11.288]], "positions_angstrom": {"Nb1": [1.03, 0.92, 2.02], "Nb2": [9.47, 6.59, 7.51], "Nb3": [0.09, 5.66, 10.86], "Nb4": [8.67, 11.7, 2.58], "Nb5": [3.38, 1.25, 7.48], "Nb6": [7.67, 9.99, 5.07], "Nb7": [6.0, 10.78, 8.37], "Nb8": [1.45, 8.86, 9.73], "Nb9": [4.15, 7.57, 7.63], "Nb10": [0.58, 3.43, 3.97], "Nb11": [4.41, 10.89, 3.3], "Nb12": [10.33, 3.9, 0.17], "Nb13": [7.87, 1.0, 9.8], "Nb14": [3.02, 8.23, 1.45], "Nb15": [5.35, 5.57, 0.38], "Nb16": [8.55, 8.78, 1.17], "Nb17": [7.04, 7.08, 9.2], "Nb18": [11.42, 10.81, 0.43], "Nb19": [7.35, 1.25, 6.17], "Nb20": [3.65, 2.7, 1.83], "Nb21": [4.13, 3.24, 5.2], "Nb22": [2.99, 4.23, 8.83], "Nb23": [11.64, 7.61, 2.38], "Nb24": [9.48, 4.25, 5.51], "Nb25": [8.15, 5.89, 2.36], "Nb26": [5.71, 0.15, 0.56], "Nb27": [2.42, 10.56, 6.39], "Nb28": [11.21, 9.23, 5.81], "Nb29": [0.96, 0.78, 9.57], "O30": [3.59, 1.39, 5.61], "O31": [8.13, 5.75, 6.13], "O32": [9.82, 11.8, 10.52], "O33": [11.18, 2.21, 0.68], "O34": [1.4, 8.02, 2.43], "O35": [2.39, 2.18, 9.06], "O36": [2.99, 0.69, 2.69], "O37": [10.12, 4.75, 7.2], "O38": [0.55, 10.19, 6.32], "O39": [8.37, 9.8, 3.23], "O40": [4.38, 6.92, 1.26], "O41": [5.96, 10.76, 4.26], "O42": [0.61, 1.54, 3.81], "O43": [8.98, 5.08, 0.81], "O44": [5.41, 10.92, 1.61], "O45": [3.13, 9.54, 0.25], "O46": [1.53, 0.48, 7.44], "O47": [7.92, 1.45, 7.94], "O48": [4.5, 1.59, 0.55], "O49": [10.93, 4.51, 10.37], "O50": [11.27, 4.06, 4.86], "O51": [7.1, 8.36, 5.47], "O52": [9.52, 9.92, 5.86], "O53": [7.16, 11.25, 6.5], "O54": [5.01, 0.95, 8.31], "O55": [6.58, 4.9, 1.52], "O56": [6.75, 6.25, 3.79], "O57": [10.7, 7.01, 9.0], "O58": [3.63, 3.28, 7.21], "O59": [3.09, 8.11, 9.21], "O60": [2.89, 8.8, 6.75], "O61": [5.62, 6.55, 10.44], "O62": [-0.64, 1.27, 9.3], "O63": [8.01, 10.63, 0.9], "O64": [1.81, 2.95, 2.11], "O65": [8.24, 7.96, 7.9], "O66": [11.47, 8.71, 4.04], "O67": [10.56, 7.38, 6.26], "O68": [1.22, 10.91, 1.94], "O69": [9.6, 7.29, 2.31], "O70": [5.97, 2.27, 5.8], "O71": [6.38, 1.14, 10.79], "O72": [8.73, 2.6, 5.62], "O73": [1.8, 1.0, 0.18], "O74": [5.57, 8.88, 8.31], "O75": [5.22, 10.97, 10.11], "O76": [4.25, 11.04, 7.22], "O77": [11.06, 4.28, 2.01], "O78": [1.36, 7.1, 11.11], "O79": [8.55, 2.7, 10.36], "O80": [10.53, 9.32, 1.21], "O81": [6.77, 1.03, 2.1], "O82": [4.68, 2.9, 3.36], "O83": [1.67, 10.66, 9.24], "O84": [4.66, 7.4, 5.75], "O85": [0.39, 8.4, 8.26], "O86": [2.94, 10.87, 4.67], "O87": [5.23, 4.76, 5.5], "O88": [3.89, 9.15, 2.89], "O89": [11.77, 6.78, 0.6], "O90": [7.25, 7.58, 1.66], "O91": [7.82, 8.21, 10.68], "O92": [10.33, 11.96, 1.94], "O93": [0.59, 5.56, 3.88], "O94": [3.26, 5.87, 7.88], "O95": [4.34, 4.32, 10.01], "O96": [5.9, 6.48, 7.7], "O97": [8.22, 5.74, 9.12], "O98": [8.58, 12.06, 4.48], "O99": [3.9, 4.32, 1.0], "O100": [2.45, 3.8, 4.68], "O101": [8.96, 4.92, 3.73], "O102": [1.45, 4.71, 9.76], "O103": [7.69, 11.03, 9.02], "O104": [-0.15, 9.23, 11.01], "Si105": [6.25, 6.37, 5.54]}}, "gap_in_hse06_ev": 4.45, "gap_in_r2scan_ev": 3.34, "levels": [{"charges": "0/−1", "above_valence_edge_in_hse06_ev": 0.84, "below_conduction_edge_in_hse06_ev": 3.6, "above_valence_edge_in_r2scan_ev": 0.19, "notes_on_hse06": ["Here the spin changes on the atoms beside the Si, and hardly on the Si itself."]}, {"charges": "−1/−2", "above_valence_edge_in_hse06_ev": 4.02, "below_conduction_edge_in_hse06_ev": 0.43, "above_valence_edge_in_r2scan_ev": 3.28, "notes_on_hse06": ["Here a carrier lies mainly on the film's atoms beyond the defect's first neighbours at charge −2, in a trap that the film has anyway or that the defect made."]}, {"charges": "−2/−3", "above_valence_edge_in_hse06_ev": 4.21, "below_conduction_edge_in_hse06_ev": 0.24, "notes_on_hse06": ["Here a carrier lies mainly on the film's atoms beyond the defect's first neighbours at charge −2 and −3, in a trap that the film has anyway or that the defect made."]}], "vertical_levels": [{"from_charge": "0", "to_charge": "−1", "above_valence_edge_in_hse06_ev": 2.92, "below_conduction_edge_in_hse06_ev": 1.52}], "states_in_hse06": [{"charge": "0", "unpaired_electrons": 1, "carriers": "on or beside the defect", "lowest_of_the_charges_tried_at_fermi_levels": "below 0.84 eV", "formation_energy_in_r2scan_ev": 3.12, "bonds_of_the_added_Si": "O at 1.59, O at 1.61, O at 1.62, O at 1.67 Å", "atoms_with_most_spin": [{"atom": "O84", "spin": 0.84, "from_the_added_atom_angstrom": 1.7, "bonds": "Si at 1.67, Nb at 2.37 Å"}], "unpaired_electrons_tried_in_either_method": [1], "starts": {"HSE06": 3, "r²SCAN": 16}, "largest_force_ev_per_angstrom": 0.026, "relaxed_positions_of_atoms_that_moved_over_0.15_angstrom": {"Nb1": [0.97, 0.21, 2.97], "Nb2": [9.68, 6.65, 7.91], "Nb3": [0.36, 5.33, 11.16], "Nb4": [8.6, 11.84, 2.67], "Nb5": [3.42, 1.31, 7.26], "Nb8": [1.45, 8.86, 9.95], "Nb9": [4.14, 7.5, 7.83], "Nb10": [0.19, 3.09, 4.18], "Nb11": [4.59, 10.57, 3.04], "Nb12": [10.16, 4.04, 0.28], "Nb14": [3.06, 7.89, 1.58], "Nb15": [5.47, 5.57, 0.2], "Nb16": [8.67, 9.01, 1.19], "Nb17": [7.1, 7.33, 9.2], "Nb18": [11.51, 11.05, 0.53], "Nb19": [6.9, 1.28, 6.25], "Nb20": [2.75, 2.53, 1.31], "Nb21": [3.81, 3.18, 4.78], "Nb22": [2.9, 4.2, 8.63], "Nb23": [11.56, 7.43, 2.5], "Nb24": [8.9, 4.31, 5.44], "Nb25": [7.96, 6.08, 2.31], "Nb26": [5.71, 0.47, 0.54], "Nb27": [2.65, 10.45, 6.26], "Nb28": [11.31, 9.13, 5.89], "Nb29": [1.06, 0.73, 9.41], "O30": [3.32, 1.36, 5.43], "O31": [7.22, 5.23, 5.78], "O33": [11.71, 1.0, 0.75], "O34": [1.57, 7.55, 2.63], "O35": [2.49, 2.15, 8.84], "O36": [2.8, 0.24, 2.51], "O37": [9.57, 4.98, 7.06], "O38": [0.86, 9.95, 6.33], "O39": [8.51, 9.94, 3.24], "O40": [4.25, 6.43, 1.29], "O41": [6.01, 10.66, 4.13], "O42": [0.29, 1.17, 4.44], "O43": [9.0, 5.37, 0.73], "O44": [5.49, 10.93, 1.44], "O45": [3.17, 9.29, 0.47], "O46": [1.64, 0.32, 7.4], "O48": [4.49, 1.79, 0.64], "O49": [10.9, 4.37, 10.47], "O50": [10.78, 3.92, 4.9], "O52": [9.69, 9.92, 5.8], "O54": [5.23, 1.1, 7.76], "O55": [6.65, 4.84, 1.35], "O56": [6.48, 6.25, 3.52], "O57": [10.92, 6.81, 9.23], "O58": [3.54, 3.31, 6.99], "O60": [3.31, 8.74, 6.62], "O61": [5.73, 6.72, 10.69], "O62": [-0.56, 1.12, 9.12], "O63": [8.04, 10.8, 0.95], "O64": [1.34, 2.34, 2.48], "O65": [8.38, 8.02, 7.94], "O66": [11.61, 8.47, 4.17], "O67": [10.68, 7.43, 6.51], "O68": [1.04, 10.28, 2.7], "O70": [5.67, 2.3, 5.43], "O71": [6.35, 1.28, 10.71], "O72": [8.3, 2.64, 5.62], "O73": [2.02, 1.52, -0.1], "O74": [5.74, 8.96, 8.4], "O75": [5.18, 11.36, 9.95], "O76": [4.39, 11.07, 7.13], "O77": [10.68, 3.61, 2.01], "O78": [1.41, 6.96, 11.14], "O79": [8.63, 2.6, 10.61], "O80": [10.57, 9.47, 1.22], "O81": [6.71, 1.17, 2.09], "O82": [3.89, 2.92, 2.98], "O83": [1.83, 10.64, 9.51], "O84": [5.14, 7.1, 5.72], "O85": [0.49, 8.47, 8.45], "O86": [3.02, 10.77, 4.5], "O87": [4.7, 4.84, 4.9], "O88": [4.16, 8.78, 2.9], "O89": [11.84, 6.61, 0.67], "O90": [7.33, 7.82, 1.76], "O91": [7.79, 8.4, 10.71], "O92": [10.24, 12.12, 2.08], "O93": [0.1, 5.2, 3.85], "O94": [3.18, 5.88, 7.71], "O95": [4.12, 4.37, 10.04], "O96": [5.72, 6.49, 8.2], "O97": [8.25, 5.93, 9.24], "O98": [8.34, 12.19, 4.57], "O99": [2.46, 4.25, 0.7], "O100": [1.94, 3.56, 4.79], "O101": [8.8, 5.12, 3.67], "O102": [1.31, 4.6, 9.32], "O104": [0.0, 9.37, 11.17], "Si105": [5.97, 5.85, 4.98]}}, {"charge": "−1", "unpaired_electrons": 0, "lowest_of_the_charges_tried_at_fermi_levels": "above 0.84 eV and below 4.02 eV", "formation_energy_in_r2scan_ev": 3.31, "correction_included_in_hse06_ev": 0.18, "bonds_of_the_added_Si": "O at 1.61, O at 1.62, O at 1.63, O at 1.63 Å", "unpaired_electrons_tried_in_either_method": [0], "starts": {"HSE06": 1, "r²SCAN": 13}, "largest_force_ev_per_angstrom": 0.029, "relaxed_positions_of_atoms_that_moved_over_0.15_angstrom": {"Nb1": [0.94, 0.23, 2.96], "Nb2": [9.67, 6.75, 7.91], "Nb3": [0.32, 5.36, 11.17], "Nb4": [8.61, 11.96, 2.67], "Nb5": [3.43, 1.34, 7.28], "Nb6": [7.84, 10.03, 5.07], "Nb8": [1.61, 8.8, 9.86], "Nb9": [4.28, 7.37, 7.6], "Nb10": [0.14, 3.13, 4.18], "Nb11": [4.59, 10.59, 3.06], "Nb12": [10.08, 4.13, 0.29], "Nb14": [3.02, 7.92, 1.55], "Nb15": [5.45, 5.61, 0.23], "Nb16": [8.68, 9.1, 1.25], "Nb17": [7.11, 7.4, 9.28], "Nb18": [11.55, 11.05, 0.46], "Nb19": [6.88, 1.32, 6.27], "Nb20": [2.7, 2.55, 1.3], "Nb21": [3.77, 3.17, 4.76], "Nb22": [2.89, 4.2, 8.66], "Nb23": [11.54, 7.5, 2.53], "Nb24": [8.82, 4.39, 5.47], "Nb25": [7.88, 6.18, 2.38], "Nb26": [5.69, 0.52, 0.54], "Nb27": [2.67, 10.48, 6.26], "Nb28": [11.33, 9.22, 5.91], "Nb29": [1.05, 0.71, 9.4], "O30": [3.3, 1.36, 5.44], "O31": [7.12, 5.25, 5.8], "O33": [11.74, 1.01, 0.71], "O34": [1.55, 7.6, 2.61], "O35": [2.51, 2.17, 8.87], "O36": [2.77, 0.26, 2.51], "O37": [9.51, 5.06, 7.08], "O38": [0.85, 10.05, 6.3], "O39": [8.58, 10.04, 3.24], "O40": [4.2, 6.45, 1.31], "O41": [6.03, 10.62, 4.14], "O42": [0.25, 1.22, 4.43], "O43": [8.91, 5.45, 0.78], "O44": [5.49, 10.98, 1.46], "O45": [3.2, 9.31, 0.42], "O46": [1.66, 0.37, 7.42], "O47": [7.83, 1.6, 7.94], "O48": [4.46, 1.82, 0.62], "O49": [10.82, 4.45, 10.47], "O50": [10.72, 3.99, 4.88], "O51": [7.49, 8.39, 5.35], "O52": [9.74, 10.07, 5.83], "O54": [5.24, 1.14, 7.78], "O56": [6.41, 6.37, 3.6], "O57": [10.93, 6.87, 9.2], "O58": [3.52, 3.33, 6.99], "O60": [3.28, 8.8, 6.62], "O61": [5.73, 6.78, 10.79], "O62": [-0.57, 1.06, 9.12], "O63": [8.06, 10.88, 0.97], "O64": [1.29, 2.38, 2.46], "O65": [8.36, 8.11, 8.0], "O66": [11.63, 8.51, 4.19], "O67": [10.62, 7.51, 6.49], "O68": [1.01, 10.32, 2.73], "O69": [9.61, 7.45, 2.34], "O70": [5.64, 2.3, 5.43], "O71": [6.32, 1.32, 10.69], "O72": [8.26, 2.71, 5.65], "O73": [1.99, 1.54, -0.12], "O74": [5.77, 8.95, 8.36], "O75": [5.19, 11.35, 9.96], "O76": [4.4, 11.11, 7.14], "O77": [10.63, 3.67, 2.0], "O79": [8.58, 2.67, 10.64], "O80": [10.58, 9.5, 1.23], "O81": [6.69, 1.26, 2.07], "O82": [3.84, 2.9, 2.97], "O83": [1.88, 10.65, 9.49], "O84": [5.06, 7.06, 5.88], "O85": [0.47, 8.52, 8.41], "O86": [3.05, 10.78, 4.49], "O87": [4.68, 4.8, 4.81], "O88": [4.14, 8.81, 2.86], "O90": [7.31, 7.94, 1.84], "O91": [7.77, 8.47, 10.77], "O92": [10.23, 12.27, 2.11], "O93": [0.08, 5.25, 3.84], "O94": [3.18, 5.86, 7.7], "O95": [4.11, 4.4, 10.07], "O96": [5.73, 6.45, 8.34], "O97": [8.26, 6.02, 9.3], "O98": [8.33, 12.27, 4.57], "O99": [2.41, 4.28, 0.7], "O100": [1.9, 3.58, 4.78], "O101": [8.74, 5.2, 3.7], "O102": [1.29, 4.61, 9.32], "O103": [7.66, 11.18, 9.01], "O104": [0.03, 9.4, 11.17], "Si105": [5.85, 5.92, 5.04]}}, {"charge": "−2", "unpaired_electrons": 1, "carriers": "some trapped elsewhere in the film", "lowest_of_the_charges_tried_at_fermi_levels": "above 4.02 eV and below 4.21 eV", "formation_energy_in_r2scan_ev": 6.59, "correction_included_in_hse06_ev": 0.36, "bonds_of_the_added_Si": "O at 1.61, O at 1.62, O at 1.63, O at 1.63 Å", "atoms_with_most_spin": [{"atom": "Nb3", "spin": 0.64, "from_the_added_atom_angstrom": 7.1, "bonds": "O at 1.85, O at 2.00, O at 2.02, O at 2.08, O at 2.08, O at 2.18 Å"}], "unpaired_electrons_tried_in_either_method": [1], "starts": {"HSE06": 2, "r²SCAN": 20}, "largest_force_ev_per_angstrom": 0.025, "relaxed_positions_of_atoms_that_moved_over_0.15_angstrom": {"Nb1": [0.95, 0.24, 2.97], "Nb2": [9.68, 6.74, 7.93], "Nb3": [0.36, 5.32, 11.18], "Nb4": [8.61, 11.95, 2.67], "Nb5": [3.44, 1.33, 7.29], "Nb6": [7.85, 10.01, 5.07], "Nb8": [1.63, 8.78, 9.85], "Nb9": [4.29, 7.38, 7.6], "Nb10": [0.16, 3.11, 4.21], "Nb11": [4.59, 10.56, 3.06], "Nb12": [10.08, 4.06, 0.35], "Nb14": [2.99, 7.92, 1.49], "Nb15": [5.46, 5.6, 0.24], "Nb16": [8.69, 9.09, 1.26], "Nb17": [7.12, 7.39, 9.29], "Nb18": [11.56, 11.06, 0.47], "Nb19": [6.89, 1.3, 6.27], "Nb20": [2.72, 2.51, 1.32], "Nb21": [3.79, 3.17, 4.78], "Nb22": [2.91, 4.2, 8.67], "Nb23": [11.57, 7.47, 2.47], "Nb24": [8.84, 4.38, 5.49], "Nb25": [7.91, 6.18, 2.39], "Nb26": [5.71, 0.49, 0.54], "Nb27": [2.67, 10.47, 6.26], "Nb28": [11.34, 9.19, 5.88], "Nb29": [1.05, 0.7, 9.41], "O30": [3.31, 1.35, 5.46], "O31": [7.14, 5.25, 5.82], "O32": [9.67, 11.76, 10.52], "O33": [11.73, 1.02, 0.73], "O34": [1.57, 7.63, 2.63], "O35": [2.52, 2.16, 8.88], "O36": [2.77, 0.24, 2.5], "O37": [9.54, 5.04, 7.1], "O38": [0.86, 10.04, 6.29], "O39": [8.58, 10.03, 3.23], "O40": [4.2, 6.45, 1.3], "O41": [6.03, 10.58, 4.15], "O42": [0.29, 1.2, 4.47], "O43": [8.95, 5.43, 0.82], "O44": [5.51, 10.98, 1.47], "O45": [3.2, 9.37, 0.43], "O46": [1.66, 0.36, 7.42], "O48": [4.48, 1.8, 0.62], "O49": [10.84, 4.38, 10.63], "O50": [10.74, 3.98, 4.91], "O51": [7.51, 8.37, 5.37], "O52": [9.76, 10.05, 5.8], "O54": [5.25, 1.12, 7.79], "O56": [6.43, 6.36, 3.61], "O57": [10.92, 6.86, 9.2], "O58": [3.56, 3.32, 7.01], "O60": [3.3, 8.79, 6.61], "O61": [5.73, 6.77, 10.79], "O62": [-0.58, 1.05, 9.13], "O63": [8.07, 10.88, 0.97], "O64": [1.3, 2.37, 2.49], "O65": [8.38, 8.12, 8.04], "O66": [11.66, 8.49, 4.18], "O67": [10.62, 7.51, 6.48], "O68": [1.01, 10.32, 2.74], "O69": [9.62, 7.47, 2.36], "O70": [5.65, 2.29, 5.44], "O71": [6.32, 1.31, 10.68], "O72": [8.27, 2.7, 5.66], "O73": [2.01, 1.5, -0.11], "O74": [5.78, 8.94, 8.35], "O75": [5.2, 11.33, 9.97], "O76": [4.4, 11.1, 7.15], "O77": [10.61, 3.6, 2.07], "O79": [8.58, 2.64, 10.63], "O80": [10.59, 9.51, 1.23], "O81": [6.71, 1.26, 2.06], "O82": [3.87, 2.86, 3.0], "O83": [1.87, 10.66, 9.49], "O84": [5.08, 7.05, 5.88], "O85": [0.52, 8.5, 8.39], "O86": [3.06, 10.78, 4.49], "O87": [4.71, 4.79, 4.82], "O88": [4.16, 8.81, 2.82], "O90": [7.32, 7.92, 1.84], "O91": [7.78, 8.46, 10.79], "O92": [10.24, 12.27, 2.13], "O93": [0.1, 5.21, 3.8], "O94": [3.2, 5.85, 7.72], "O95": [4.14, 4.39, 10.07], "O96": [5.74, 6.44, 8.34], "O97": [8.25, 6.0, 9.3], "O98": [8.33, 12.26, 4.57], "O99": [2.48, 4.2, 0.71], "O100": [1.92, 3.58, 4.81], "O101": [8.77, 5.22, 3.73], "O102": [1.32, 4.62, 9.35], "O104": [0.04, 9.43, 11.17], "Si105": [5.87, 5.91, 5.05]}}, {"charge": "−3", "unpaired_electrons": 2, "carriers": "some trapped elsewhere in the film", "lowest_of_the_charges_tried_at_fermi_levels": "above 4.21 eV", "correction_included_in_hse06_ev": 0.62, "bonds_of_the_added_Si": "O at 1.61, O at 1.61, O at 1.63, O at 1.63 Å", "atoms_with_most_spin": [{"atom": "Nb22", "spin": 0.68, "from_the_added_atom_angstrom": 5.0, "bonds": "O at 1.81, O at 1.98, O at 1.99, O at 2.01, O at 2.16 Å"}, {"atom": "Nb3", "spin": 0.65, "from_the_added_atom_angstrom": 7.1, "bonds": "O at 1.90, O at 2.00, O at 2.02, O at 2.07, O at 2.08, O at 2.09 Å"}], "other_minima": [{"uncorrected_energy_over_this_in_hse06_ev": 0.34, "unpaired_electrons": 0}], "unpaired_electrons_tried_in_either_method": [0, 2], "starts": {"HSE06": 3, "r²SCAN": 44}, "largest_force_ev_per_angstrom": 0.026, "relaxed_positions_of_atoms_that_moved_over_0.15_angstrom": {"Nb1": [0.95, 0.22, 2.98], "Nb2": [9.69, 6.74, 7.92], "Nb3": [0.38, 5.3, 11.14], "Nb4": [8.6, 11.92, 2.67], "Nb5": [3.43, 1.29, 7.31], "Nb6": [7.85, 9.98, 5.07], "Nb8": [1.63, 8.78, 9.84], "Nb9": [4.3, 7.38, 7.58], "Nb10": [0.14, 3.09, 4.2], "Nb11": [4.58, 10.54, 3.07], "Nb12": [10.08, 4.05, 0.35], "Nb14": [2.98, 7.91, 1.49], "Nb15": [5.44, 5.63, 0.21], "Nb16": [8.68, 9.06, 1.24], "Nb17": [7.1, 7.33, 9.28], "Nb18": [11.55, 11.04, 0.48], "Nb19": [6.88, 1.28, 6.27], "Nb20": [2.72, 2.49, 1.33], "Nb21": [3.77, 3.14, 4.8], "Nb22": [2.84, 4.17, 8.65], "Nb23": [11.55, 7.42, 2.43], "Nb24": [8.82, 4.37, 5.49], "Nb25": [7.88, 6.15, 2.38], "Nb26": [5.7, 0.47, 0.54], "Nb27": [2.65, 10.45, 6.25], "Nb28": [11.35, 9.16, 5.86], "Nb29": [1.06, 0.7, 9.41], "O30": [3.31, 1.32, 5.45], "O31": [7.12, 5.22, 5.81], "O32": [9.67, 11.76, 10.52], "O33": [11.72, 1.0, 0.74], "O34": [1.56, 7.61, 2.64], "O35": [2.56, 2.05, 8.92], "O36": [2.77, 0.22, 2.5], "O37": [9.52, 5.03, 7.08], "O38": [0.84, 10.04, 6.27], "O39": [8.56, 10.0, 3.23], "O40": [4.18, 6.45, 1.29], "O41": [6.02, 10.55, 4.16], "O42": [0.27, 1.17, 4.48], "O43": [8.97, 5.43, 0.82], "O44": [5.51, 10.95, 1.48], "O45": [3.19, 9.36, 0.43], "O46": [1.65, 0.33, 7.4], "O48": [4.47, 1.76, 0.63], "O49": [10.84, 4.38, 10.63], "O50": [10.72, 3.95, 4.91], "O51": [7.53, 8.34, 5.36], "O52": [9.75, 10.02, 5.79], "O54": [5.26, 1.09, 7.78], "O56": [6.41, 6.32, 3.6], "O57": [10.9, 6.89, 9.22], "O58": [3.52, 3.28, 7.0], "O59": [3.22, 8.16, 9.15], "O60": [3.25, 8.77, 6.57], "O61": [5.73, 6.81, 10.74], "O62": [-0.56, 1.12, 9.1], "O63": [8.06, 10.85, 0.97], "O64": [1.29, 2.35, 2.51], "O65": [8.39, 8.1, 8.04], "O66": [11.65, 8.46, 4.17], "O67": [10.64, 7.48, 6.48], "O68": [1.01, 10.3, 2.73], "O69": [9.6, 7.45, 2.35], "O70": [5.65, 2.27, 5.45], "O71": [6.32, 1.3, 10.69], "O72": [8.26, 2.68, 5.66], "O73": [1.98, 1.49, -0.09], "O74": [5.8, 8.93, 8.36], "O75": [5.2, 11.3, 9.98], "O76": [4.4, 11.06, 7.17], "O77": [10.59, 3.56, 2.07], "O79": [8.57, 2.64, 10.61], "O80": [10.58, 9.49, 1.23], "O81": [6.7, 1.24, 2.07], "O82": [3.86, 2.83, 3.01], "O83": [1.84, 10.66, 9.49], "O84": [5.07, 7.07, 5.85], "O85": [0.53, 8.48, 8.37], "O86": [3.04, 10.77, 4.48], "O87": [4.68, 4.77, 4.84], "O88": [4.15, 8.79, 2.83], "O90": [7.3, 7.89, 1.82], "O91": [7.8, 8.44, 10.78], "O92": [10.23, 12.25, 2.14], "O93": [0.08, 5.17, 3.8], "O95": [4.13, 4.43, 10.13], "O96": [5.8, 6.42, 8.26], "O97": [8.27, 5.97, 9.3], "O98": [8.32, 12.23, 4.57], "O99": [2.46, 4.18, 0.75], "O100": [1.9, 3.55, 4.82], "O101": [8.75, 5.19, 3.72], "O102": [1.24, 4.6, 9.4], "O104": [0.02, 9.42, 11.17], "Si105": [5.84, 5.9, 5.05]}}], "notes_on_the_results": {"warnings": ["A later check found that this learned potential's quench tends to leave Nb₂O₅ too open. We haven't tested how that affects the defects."]}}